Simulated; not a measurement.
{"formula": "Ba2Pd6AuSb", "space_group": "C2/m", "property": "electric field gradients and quadrupole couplings", "method": {"name": "r²SCAN", "program": "our DFT code", "known_error": "These runs use's own PAW data, which differ from the ground state's."}, "notes": ["The gradients are for atoms at rest. Vzz is the tensor's principal value of largest size. A coupling is the size of eQVzz/h, for the isotope's tabulated quadrupole moment Q (Stone, IAEA, INDC(NDS)-0833, 2021). A site's number counts its element's sites in the structure's order.", "Spin–orbit coupling is left out, which can move the gradients at and beside Au and Sb. In our tests it moved some heavy elements' by next to nothing, and Bi's in Bi₂Se₃ by over half."], "caution": "Some of these results are doubtful; see the notes after them.", "values": {"sites": {"Ba": {"Vzz_1e21_V_per_m2": -1.98, "asymmetry": 0.76, "isotope": "137Ba", "quadrupole_coupling_size_MHz": 11.3, "highest_NQR_line_MHz": 6.16}, "Pd1": {"Vzz_1e21_V_per_m2": -7.3, "asymmetry": 0.67, "isotope": "105Pd", "quadrupole_coupling_size_MHz": 116, "highest_NQR_line_MHz": 32.5}, "Pd2": {"Vzz_1e21_V_per_m2": -8.91, "asymmetry": 0.23, "isotope": "105Pd", "quadrupole_coupling_size_MHz": 142, "highest_NQR_line_MHz": 42.2}, "Au": {"Vzz_1e21_V_per_m2": -41.6, "asymmetry": 0.24, "Vzz_axis": "at 34° to its shortest bond (to Pd)", "isotope": "197Au", "quadrupole_coupling_size_MHz": 551, "highest_NQR_line_MHz": 278}, "Sb": {"Vzz_1e21_V_per_m2": -14.8, "asymmetry": 0.53, "isotope": "121Sb", "quadrupole_coupling_size_MHz": 194, "highest_NQR_line_MHz": 55.4}}}, "structure": {"cell": {"a": 12.654, "b": 5.586, "c": 8.992, "beta": 133.03}, "sites": [["Ba", "4i", 0.2674, 0, 0.8081], ["Pd", "4i", 0.2483, 0, 0.4025], ["Pd", "8j", 0.0153, 0.2412, 0.2771], ["Au", "2a", 0, 0, 0], ["Sb", "2d", 0, 0.5, 0.5]], "relaxed_in": "r²SCAN", "starting_structure": "a calculated one from the Alexandria database"}, "ground_state": {"method": "r²SCAN", "program": "our DFT code", "energy_above_hull_meV_per_atom": 42, "magnetic_order": "none"}, "notes_on_the_results": {"notes": ["By Löwdin's projections in our DFT code, Au's d orbitals hold 9.68 electrons, and dxy + dx²−y² − (dxz + dyz)/2 − dz² is +0.07, with z along the axis of Vzz. These counts move charge from anions to cations, so they compare only between sites with like neighbours, and to about 0.03 electron. A positive imbalance makes Vzz more positive, but uneven p orbitals, which aren't counted, often outweigh it.", "The gradient at Pd1 and Pd2 is what is left of large parts that cancel. In our repeats of gradients over 0.3 × 10²¹ V/m² that passed our other checks, our DFT code's and VASP's sizes differed by over a quarter at 3 of 36 sites of Pd.", "The gradient at Au is less sure than the known error says. Those of linear gold(I) were 11 to 38% too small, and those of square-planar gold(III) up to 1.9 mm/s off, most of all where the measured one is near zero.", "At Ba, Pd1, Pd2 and Sb, a coarser mesh of k-points may change the gradient by up to a quarter, or by 0.04 × 10²¹ V/m² where it is small."]}, "run_times": {"this_property": ["Our DFT code, r²SCAN single point with electric field gradients (10 atoms, 1,944 k-points): 92 s on 16 vCPUs (Intel Xeon).", "Our DFT code, r²SCAN single point with electric field gradients on a coarser k-mesh as a check (10 atoms, 864 k-points): 73 s on 16 vCPUs (Intel Xeon).", "Our DFT code, r²SCAN single point (10 atoms, 384 k-points): 14 s on 16 vCPUs (AMD EPYC).", "Together these used 48 vCPU-minutes."]}}